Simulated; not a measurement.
{"formula": "PNF2", "space_group": "Cmc2_1", "property": "point defect", "of": {"defect": "interstitial Cu"}, "method": {"name": "DD-RSH-CAM supercell at one k-point, with the atoms held where r²SCAN+rVV10 left them after a search in PBEsol, and corrected for its size", "program": "VASP 6.6.1, with our DFT code for the band gap and the permittivities, and pydefect 0.10.1 for the correction"}, "notes": ["Charges from +3 to −1 were calculated, in a supercell of 64 atoms whose images lie 9.8 Å apart. There, at one mean-value k-point, away from Γ, VASP relaxed eleven defect structures with PBEsol, and then, with r²SCAN+rVV10, the best at each charge that the defect held. A relaxation stops, often at its first step in the second functional, once it is predicted to gain under 4 meV more in the first or 8 meV in the second, and that gain is counted. One that runs out of steps may have up to 50 meV left. The size correction (after Kumagai and Oba) uses a static permittivity of 2.6 to 4.9 by axis.", "Only its likeliest places were calculated, so a lower one may have been missed.", "The remaining notes are on the crystal's structure and ground state.", "The gap of a halide in r²SCAN+rVV10 is typically 25 to 35% too narrow, by our tests."], "caution": "Some of these results are doubtful; see the notes after them.", "values": {"stable_charges": null, "transition_levels": null}, "structure": {"cell": {"a": 8.373, "b": 5.143, "c": 4.907}, "sites": [["P", "4a", 0, 0.144, 0], ["N", "4a", 0, 0.0999, 0.3135], ["F", "8b", 0.1399, 0.3279, 0.9304]], "relaxed_in": "r²SCAN+rVV10", "starting_structure": "a calculated one from the Materials Project"}, "ground_state": {"method": "r²SCAN+rVV10", "program": "our DFT code", "energy_above_hull_meV_per_atom": 0, "magnetic_order": "none"}, "notes_on_the_results": {"notes": ["VASP then ran DD-RSH-CAM on five of the defect's structures and on the perfect cell, with the atoms held. Those are the states that were stable in r²SCAN or might become so, with any other spin that lay lowest in PBEsol but that neither of the two could hold, and the hybrid hasn't tested any other charge. The valence-band top is the perfect cell's highest level, moved by r²SCAN's step from its k-point to the true top, and the gap of 10.6 eV is DD-RSH-CAM's by our DFT code. DD-RSH-CAM's share of exact exchange falls from 100% at short range to 44% at long range, which is the inverse of the crystal's electronic permittivity, and is half way between at 0.3 Å.", "Its levels in DD-RSH-CAM aren't settled, since not every run finished soundly.", "Counting from the valence-band top, the study from r²SCAN+rVV10's energies, in HSE06's gap of 7.7 eV, has (+1/−1) at 3.78 eV. That puts (+1/−1) 3.88 eV below HSE06's conduction-band bottom.", "These further numbers aren't settled. By DD-RSH-CAM's own states, at +2, +1, 0 and −1, (+2/+1) lies 2.32 eV above the valence-band top, and (+1/−1) lies 4.68 eV below the conduction-band bottom."], "on_the_method": {"known_error": "This sort of defect wasn't checked systematically, but donors' levels deeper than 0.1 eV were 0.4 eV from measured ones on average, and anion vacancies' 0.2 eV."}}, "run_times": {"this_property": ["Our DFT code, r²SCAN DFPT permittivity and Born charges with their ground state (8 atoms, 96 k-points, further k-points of its own for the field's response): 9 s on 4 vCPUs (AMD EPYC).", "Our DFT code, RPA@r²SCAN dielectric matrix at one q-point with its ground state (8 atoms, 6 k-points, 948 empty bands, 150 eV screening cutoff): 9 s on 16 vCPUs (AMD EPYC).", "Our DFT code, DD-RSH-CAM single point (8 atoms, 64 k-points): 11 s on 16 vCPUs (AMD EPYC 9R45).", "Our DFT code, DD-RSH-CAM's screened stand-in single point with band energies (8 atoms, 64 k-points, bands at 2 k-points): 26 s on 16 vCPUs (AMD EPYC).", "Our DFT code, r²SCAN single point, 2 runs (8 atoms): 6 s (96 k-points) and 10 s (392 k-points) on 4 vCPUs (AMD EPYC).", "Our DFT code, r²SCAN single point with band energies, 2 runs (8 atoms, 96 k-points): 6 s (bands at 12 k-points) and 12 s (bands at 113 k-points) on 4 vCPUs (AMD EPYC).", "Our DFT code, HSE06 single point with band energies (8 atoms, 64 k-points, bands at 3 k-points): 26 s on 16 vCPUs (AMD EPYC).", "Our DFT code, r²SCAN single point with band energies (8 atoms, 180 k-points, bands at 4 k-points): 5 s on 4 vCPUs (AMD EPYC).", "Our DFT code, r²SCAN DFPT Γ-point phonons, permittivity and Born charges with their ground state (8 atoms, 96 k-points, further k-points of its own for the field's response): 13 s on 16 vCPUs (AMD EPYC).", "pydefect, finite-size charge corrections, 17 runs: 2 to 3 s each on 4 vCPUs (AMD EPYC), summing to 37 s.", "Its runs, timed or not, include those on the perfect crystal, and the semilocal search for the defect's structures."]}}